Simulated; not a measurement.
{"property": "adsorption energy", "adsorbate": "Ti(NMe2)4", "adsorbate_name": "tetrakis(dimethylamido)titanium", "adsorbate_formula": "C8H24N4Ti", "surface": "bare Cu₂O(111)", "series": ["Adsorption of compounds of Ti on bare Cu₂O(111), changing the ligands", "Adsorption of the compounds M(NMe2)4 on bare Cu₂O(111), changing the central atom M", "Adsorption of Ti(NMe2)4 on bare oxides, changing the oxide"], "definition": "The energy of the slab with one adsorbate, less those of the relaxed clean slab and the free adsorbate, so that a negative one means binding. It has no zero-point, thermal or spin–orbit term.", "method": "Plane-wave PAW DFT, with a dipole correction and Gaussian smearing of 0.01 eV, extrapolated to none. r²SCAN+rVV10 relaxed the slabs at a cutoff of 570 eV with the Γ point. rev-vdW-DF2, RPBE-D3, HSE06-D3 and ωB97M-V are self-consistent single points on those structures, at 510 eV (570 for ωB97M-V). D3 is the dftd3 library's, with zero damping for RPBE and Becke–Johnson damping for HSE06. The free adsorbate is in a box, at Γ, relaxed from a conformer that the learned potential OrbMol chose. The DFT code's cutoffs are the middle of a smooth edge, and its single points have its search for lower electronic states. The slab's runs have no spin, and that with the adsorbate was tested for a magnetic state.", "slab": "The slab was cut from the bulk crystal, with 4 trilayers, of which the lowest 2 are held. Its back is bare and relaxed. Its cell has 32 O and 64 Cu, and one adsorbate on one side, which is 0.81 per nm².", "search": "The learned potential PET-MAD with D3 and another learned potential proposed poses from 240 starts and 48 further moves. DFT took a few steps in 10 trials, and went on to relax 2. The search was for the whole molecule, and didn't look for its reactions, whose products may lie much lower. Starts were put in contact, so a barrier may lie between the gas and a structure here.", "known_errors": "Against 25 measured energies of small molecules on bare MgO, TiO₂ and ZnO, r²SCAN+rVV10 passed our check. It missed them by 0.12 eV on average (20% of their mean), always binding too strongly, and changes between like cases by 0.08 eV (23%). The other methods' errors in the energies were 9% in rev-vdW-DF2, 17% in RPBE-D3, 24% in HSE06-D3 and 19% in ωB97M-V. None of those adsorbates had Ti, so this case counts as unchecked. In 76 adsorptions of molecules on silicon and, less often, its oxide and nitride, mostly weak ones, the mean differences from our values corrected to CCSD(T) were 8% (0.05 eV) for r²SCAN+rVV10, 10% for rev-vdW-DF2, 12% for ωB97M-V, 15% for RPBE-D3 and 17% for HSE06-D3. In 70 random cases, two searches that were at least as thorough as this one differed by over 0.05 eV in five (by up to 1.2 eV, or about 50%), and in a sixth only one of them found a minimum with the molecule whole. So a lower structure is missed in a few per cent or more. In 25 cases, 1.3 to 2 times the area moved the energy by 0.02 eV on average (1%), and 0.19 at most. In 27 cases on nine crystalline faces, a slab half as thick again moved it by 0.01 eV on average (1%) and 0.08 at most, but on rutile TiO₂(110) the thickness moved it by up to 0.3 eV (12%).", "notes": ["This is the stoichiometric face, whose singly bonded Cu have sunk sideways, 1.6 Å from their sites, and move easily. A face without them may be more stable, and wasn't tried.", "Relaxed again without the adsorbate, the slab ended 0.12 eV below its first form in r²SCAN+rVV10, and the energies count from that lower one. The search was then made again on the lowered slab, and its counts are of that second one."], "doubts": ["Some of these results are doubtful; see the notes after them."], "adsorption_energy_eV": {"r²SCAN+rVV10": -3.41, "rev-vdW-DF2": -2.82, "RPBE-D3": -3.55, "HSE06-D3": -3.61, "ωB97M-V": -3.6}, "agreement": "The 5 functionals agree on the sign. They span 0.79 eV, or 23% of r²SCAN+rVV10's value.", "in_r²SCAN+rVV10": {"geometry": {"about": "A bond here is a distance within 0.4 Å of the sum of two covalent radii, or 0.3 Å with H.", "binding": "Its Ti is bonded to 1 O of the surface; 2 of its N are each bonded to 1 Cu of the surface.", "bonds_to_the_surface": {"adsorbate Ti (which had bonds to 4 N) to surface O (which had bonds to 3 Cu)": {"ang": [1.95], "bond_index_ICOBI": [0.63]}, "adsorbate N (which had bonds to 2 C and 1 Ti) to surface Cu (which had bonds to 1 O)": {"ang": [1.92, 1.92], "bond_index_ICOBI": [0.43, 0.43]}}, "height_of_its_lowest_N_over_the_outermost_O_ang": 1.37, "its_most_changed_bonds_free_and_adsorbed_ang": {"Ti–N": [[1.913, 2.319], [1.913, 2.256], [1.913, 1.896], [1.913, 1.915]], "C–N": [[1.442, 1.479], [1.442, 1.475], [1.447, 1.477], [1.447, 1.476]], "C–H": [[1.1, 1.086], [1.1, 1.091], [1.091, 1.099], [1.094, 1.1]]}, "largest_move_in_the_slab_but_for_H_ang": {"Cu": 1.19}, "shortest_distance_to_its_periodic_images_ang": 3.92}, "parts_of_the_energy_eV": {"straining_the_slab": 1.12, "straining_the_adsorbate": 3.26, "between_its_periodic_images_without_the_slab": 0.0, "joining_the_two_in_those_shapes": -7.79}, "rVV10's_term_within_the_whole_eV": -1.05, "bader_charges_e": {"net_on_the_adsorbate's_atoms": 0.17, "at_its_closest_bonds_before_and_after": {"adsorbate Ti (which had bonds to 4 N)": [2.07, 2.1], "surface O (which had bonds to 3 Cu)": [-1.07, -1.18], "adsorbate N (which had bonds to 2 C and 1 Ti)": [-1.22, -1.14], "surface Cu (which had bonds to 1 O)": [0.33, 0.53]}}, "dipole_of_the_free_adsorbate_debye": 0.01, "shift_of_the_vacuum_level_on_adsorption_eV": -1.15, "other_relaxed_structures": [{"binding": "Its Ti is bonded to 1 O of the surface; 1 of its N is bonded to 1 Cu of the surface; 1 of its H is bonded to 1 Cu of the surface.", "closest_bonds": ["adsorbate Ti (which had bonds to 4 N) to surface O (which had bonds to 3 Cu), 2.12 Å", "adsorbate N (which had bonds to 2 C and 1 Ti) to surface Cu (which had bonds to 1 O), 1.92 Å"], "energy_from_the_same_zero_eV": -2.61}], "structure": {"about": "In Å, from the slab's nearest atom, with z along the outward normal.", "cell_ang": [[11.965, 0.0, 0.0], [-5.982, 10.362, 0.0], [0.0, 0.0, 33.0]], "adsorbate": ["Ti 0.94 2.36 2.26", "C -1.47 0.45 2.34", "N -0.07 0.38 1.88", "C 0.52 -0.79 2.55", "H -2.02 -0.47 2.11", "H -1.50 0.61 3.43", "H -2.00 1.28 1.86", "H 0.41 -0.71 3.64", "H 1.58 -0.90 2.30", "H 0.00 -1.71 2.25", "C 0.03 3.49 4.88", "N -0.25 3.17 3.50", "C -1.53 3.71 3.09", "H -0.61 2.92 5.57", "H 1.07 3.30 5.13", "H -0.16 4.56 5.06", "H -1.72 3.52 2.03", "H -1.56 4.80 3.25", "H -2.35 3.26 3.66", "C 3.73 1.12 2.71", "N 2.41 1.52 3.15", "C 2.17 1.03 4.49", "H 4.50 1.47 3.41", "H 3.96 1.54 1.73", "H 3.81 0.03 2.63", "H 1.12 1.14 4.79", "H 2.42 -0.03 4.57", "H 2.79 1.57 5.23", "C 1.43 5.40 2.33", "N 2.24 4.25 1.88", "C 3.49 4.32 2.66", "H 0.44 5.41 1.87", "H 1.30 5.37 3.42", "H 1.92 6.36 2.09", "H 3.30 4.14 3.72", "H 4.22 3.60 2.30", "H 3.94 5.32 2.57"], "nearest_atoms_of_the_slab": ["Cu 0.00 0.00 0.00", "Cu 2.68 4.51 0.03", "O 0.22 2.85 0.51", "Cu 4.69 2.40 -0.33", "Cu 0.07 4.50 -0.35", "O 3.30 1.19 -0.58", "O 5.94 3.43 0.49", "Cu -1.34 2.27 -0.35", "O 2.93 -2.21 0.64", "O -3.38 -1.87 0.39", "Cu 1.27 7.46 -0.21", "O -0.15 6.33 -0.57", "O -3.07 1.63 -0.57", "Cu -3.25 -0.20 -0.30", "Cu 1.66 2.08 -0.46", "Cu 3.18 -0.61 -0.16", "Cu 1.42 -2.86 -0.09", "Cu -1.87 -2.65 -0.22", "Cu 5.86 5.12 -0.09", "O -0.26 -3.47 -0.55", "Cu -1.67 7.24 -0.07", "Cu -4.53 2.70 -0.22", "Cu -3.74 5.23 -0.52", "O 0.05 -0.37 -1.82", "O 3.05 4.91 -1.76", "Cu 5.62 -1.11 -0.51"]}}, "orbital_levels_from_the_vacuum_eV": {"about": "A thin slab's edges differ from a thick crystal's, and may be those of either face. An empty level within 1.2 eV of the vacuum is left out.", "r²SCAN+rVV10": {"free_adsorbate": {"highest_filled": -4.76, "lowest_empty": -1.29}, "clean_slab_on_the_mesh": {"highest_filled": -5.03, "lowest_empty": -4.17}, "with_the_adsorbate_on_the_mesh": {"highest_filled": -3.84, "lowest_empty": -2.93, "shares_of_those_on_the_adsorbate": [0.01, 0.01]}}, "HSE06": {"free_adsorbate": {"highest_filled": -5.4}, "clean_slab_on_the_mesh": {"highest_filled": -5.62, "lowest_empty": -3.61}, "with_the_adsorbate_on_the_mesh": {"highest_filled": -4.52, "lowest_empty": -2.46, "shares_of_those_on_the_adsorbate": [0.01, 0.01]}}}, "notes_on_the_results": {"doubts": ["It counts as whole, but has 1 Ti–N bond stretched by over 18%, and so has gone part of the way to a reaction."]}, "runs_below": "They are those on the slab with its adsorbate, and any that ran out of memory. The references' had like inputs, and are left out with their warnings. The first steps were stopped after six on purpose, which the DFT code can call a failure.", "run_times": ["run in the DFT code that needed more memory, 7 runs: 79 to 979 s each on 8 vCPUs (AMD EPYC, Intel Xeon).", "relaxations with a learned potential, and not DFT, 2 runs (133 atoms): 35 to 62 s each on one shared H100.", "search for poses with the learned potential PET-MAD-S 1.6.0 and D3, 2 runs (133 atoms): 1,764 to 2,521 s each on 16 vCPUs (AMD EPYC, Intel Xeon).", "r²SCAN+rVV10 first steps from several poses in the DFT code, 6 runs (133 atoms): 548 to 1,620 s each on 8 vCPUs (AMD EPYC, Intel Xeon).", "r²SCAN+rVV10 relaxation, 4 runs (133 atoms): 270 to 965 s each on 8 vCPUs (AMD EPYC, Intel Xeon).", "r²SCAN+rVV10 single point, 4 runs (133 atoms): 388 to 1,042 s each on 16 vCPUs (AMD EPYC, Intel Xeon).", "rev-vdW-DF2 and RPBE single points (133 atoms): 131 s on 8 vCPUs (Intel Xeon).", "HSE06 single point (133 atoms): 1,467 s on 8 vCPUs (Intel Xeon).", "ωB97M-V single point (133 atoms): 1,265 s on 16 vCPUs (AMD EPYC)."]}